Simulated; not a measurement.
{"formula": "V6O7F5", "space_group": "Pm", "property": "band gap", "method": {"name": "HSE06, without phonons or spin–orbit coupling", "program": "dft", "known_error": "In our tests on seven magnetic oxides of Ti or V, HSE06's gap was 0.9 to 2.2 eV wider than the measured one."}, "notes": ["The least direct gap is taken within one spin.", "HSE06 can hold up moments and open a false gap in a compound that is really a metal, as many with one d electron or a mixed valence are.", "Coordinates of k are in the reciprocal axes of the conventional cell.", "The remaining notes are on the crystal's structure and ground state.", "r²SCAN+U can choose the wrong magnetic order, or give one to a crystal that really has none."], "caution": "The crystal's structure or ground state is in some doubt; see the notes after the results.", "values": {"band_gap_eV": 0.37, "gap_type": "indirect", "valence_top_at": "zone-boundary point k = (0, 0.5, 0)", "conduction_bottom_at": "zone-boundary point k = (0.5, 0, −0.5)", "least_direct_gap_eV": 0.77, "least_direct_gap_at": "zone-boundary point k = (0, 0.5, 0)", "sizes_of_the_largest_moments_within_atomic_spheres_μB": {"V": 1.49}}, "structure": {"cell": {"a": 4.601, "b": 9.134, "c": 4.605, "beta": 92.67}, "sites": [["V", "1a", 0, 0, 0], ["V", "1b", 0.4518, 0.5, 0.4853], ["V", "2c", 0.4268, 0.1767, 0.5083], ["V", "2c", 0.9608, 0.3263, 0.9787], ["O", "1a", 0.2664, 0, 0.3102], ["O", "2c", 0.1481, 0.1676, 0.7983], ["O", "2c", 0.2446, 0.3407, 0.2871], ["O", "2c", 0.6497, 0.3388, 0.6871], ["F", "1a", 0.6494, 0, 0.715], ["F", "1b", 0.1497, 0.5, 0.7879], ["F", "1b", 0.7536, 0.5, 0.1755], ["F", "2c", 0.755, 0.1648, 0.1962]], "relaxed_in": "r²SCAN+U (U = 1 eV on V)", "starting_structure": "a calculated one from the Materials Project"}, "ground_state": {"method": "r²SCAN+U", "program": "dft", "energy_above_hull_meV_per_atom": 26, "band_gap_eV": 0.0, "magnetic_order": "ferromagnetic"}, "notes_on_the_results": {"notes": ["Both edges belong to the majority spin.", "The remaining notes are on the crystal's structure and ground state.", "The crystal comes out as a metal with its U, which suits insulators: a U favours moments, and an order of charges or orbitals that would open a gap can be missed."]}, "run_times": {"this_property": ["HSE06 single point with band energies, 3 runs (18 atoms, 72 k-points, spin-polarised): from 96 s to 3.6 min (both of those: bands at 9 k-points) on 16 vCPUs, summing to 8.0 min.", "PBEsol+U single point, 2 runs (18 atoms, 18 k-points, spin-polarised): 19 to 21 s each on 4 vCPUs (Intel Xeon).", "PBEsol+U search for the lowest filling of the orbitals (18 atoms, 18 k-points, spin-polarised, light settings): 7.7 min on 4 vCPUs (Intel Xeon).", "Together these used 2.7 vCPU-hours."]}}